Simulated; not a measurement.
{"material": "amorphous SiO₂/largely crystalline HfO₂ with an oxide layer of 75% Pb and 25% Cs", "family": "dipole layers between amorphous silica and largely crystalline hafnia", "design": {"dopant": "Cs", "codopant": "Pb", "share": 75}, "added_cations_1e14_per_cm2": {"Cs": 1.81, "Pb": 5.44}, "method": "Learned potentials made this structure. NEP89 quenched the two films, and PET-MAD relaxed them, and then, with every mass set to 25 u, melted the middle of the stack at 5000 K, held it at 3200 K for 4.5 ps, cooled it to 1400 K in 9 ps and then to 100 K, and relaxed it. r²SCAN at 500 eV (PAW, Γ point, dipole correction) then relaxed it for up to 12 steps, towards 0.12 eV/Å. Atoms tagged 0 stayed where the potentials put them, and those tagged 2 moved as one body. The undoped stacks' and crystalline oxides' values were calculated beforehand in the DFT code, with the same PAW files. A threshold shift is the vacuum step of a blank, which is the same stack with a layer of HfO₂, less this stack's.", "check_against_measurements": "This method missed its check: for six elements, differences between mean shifts were 0.32 V off, where 0.25 was allowed and predicting no change gives 0.44. That supports a large change's direction, and not its size. The other quantities are unchecked. No measured shift was compared for Cs. No measured shift was compared for Pb.", "limits": "There is no silicon channel, gate metal or fixed charge, and the layer was put at the interface by hand. The potentials have no explicit long-range electrostatics. PET-MAD's energies favour large dipoles more than r²SCAN's do, so it probably exaggerates differences between layers. The slab's free faces can set its gap. The melt's height is fixed by an assumed volume for each oxide, which the added thickness mostly repeats.", "note": "This is one small glass. Its step scatters from glass to glass by 0.6 to 1.2 V, depending on the layer, so only the mean of many is a prediction. A state's shares are as the DFT code divides it among the atoms, and another division would give other shares.", "zero_of_the_shifts": "The blank only adds HfO₂ to HfO₂, which should shift nothing, yet its vacuum step lies 0.26 ± 0.05 V from that of the stack with no layer, for an unknown cause. So the zero of these shifts is unsure by about that much, and those from the blank were mostly more negative than the measured ones.", "threshold_shift_of_all_cells_V": {"mean": -1.32, "standard_error": 0.08, "cells": 127, "mean_from_the_stack_with_no_layer": -1.052}, "r2SCAN": {"vacuum_step_hafnia_less_silica_eV": 0.4, "slab_gap_eV": 3.264, "highest_filled_state_shares": {"O": 0.8, "Si": 0.0, "Hf": 0.04, "Cs": 0.0, "Pb": 0.16}, "lowest_empty_state_shares": {"O": 0.36, "Si": 0.01, "Hf": 0.03, "Cs": 0.07, "Pb": 0.53}, "threshold_shift_V": -1.407, "largest_force_left_eV_per_angstrom": 0.085, "dopants": {"Cs": {"effective_coordination_number": 5.47, "oxygen_bond_angstrom": 3.142, "share_of_its_oxygens_on_Si": 0.62, "share_of_its_oxygens_on_Hf": 0.46}, "Pb": {"effective_coordination_number": 3.11, "oxygen_bond_angstrom": 2.273, "share_of_its_oxygens_on_Si": 0.18, "share_of_its_oxygens_on_Hf": 0.82}}, "Si_O_Si_bridges": 46, "oxygens_on_one_Si": 4, "O_O_bonds": 0}, "structure_from_the_learned_potentials": {"cell_angstrom": [10.5, 10.5, 30.0], "elements": "O Si O Si O O O O O O Si O Si O O O O Si O Si O O O Si O O Si O O O O Si Si Si O O Si O Si O O O O O O O Si Si Si O Si O Si Si O Si O O O O Si O Si Si O O O O O O Si O O Hf O O Hf Hf Hf Hf O Hf O O Hf O Hf Hf Hf Hf O Hf O O O Hf O O Hf Hf O O O O O O O O O O O Hf Hf O O O O O Hf O Hf Hf O Hf Hf O O O Hf O O O O O O O Hf O O O O O O O O O Cs Pb O Pb Cs O O O O Pb Pb Pb Pb", "tags": "011100111010010010100100011001100000111000110001110100000111101111111011211212222112122221111221122112222122121211212221211211122221121111121211111111111111111", "positions_angstrom": [[3.092, 1.121, 7.697], [0.519, 8.674, 11.394], [5.395, 5.848, 9.809], [6.024, 9.146, 11.085], [2.183, 6.984, 5.906], [3.866, 6.94, 7.946], [1.659, 2.192, 9.729], [10.307, 8.201, 10.02], [2.721, 0.862, 11.778], [9.058, 6.115, 8.615], [2.989, 9.998, 10.9], [5.565, 9.463, 7.538], [1.804, 0.98, 8.662], [0.224, 5.745, 10.597], [3.583, 2.873, 5.883], [0.832, 9.074, 6.544], [9.111, 1.437, 10.284], [8.568, 6.41, 7.105], [2.178, 10.15, 9.512], [7.041, 9.083, 8.1], [3.903, 4.361, 8.18], [0.076, 7.587, 12.529], [1.005, 6.893, 8.217], [4.42, 4.039, 6.666], [9.868, 6.897, 6.215], [5.503, 7.731, 11.688], [7.585, 0.009, 13.624], [9.535, 0.22, 5.536], [8.294, 2.97, 8.165], [0.45, 2.159, 12.086], [4.597, 9.902, 10.808], [8.001, 0.454, 6.069], [0.483, 0.132, 6.271], [3.167, 1.306, 6.092], [6.786, 10.088, 5.331], [8.024, 4.979, 6.482], [2.964, 5.061, 11.745], [8.595, 3.932, 10.663], [8.174, 4.549, 12.093], [7.524, 7.674, 7.346], [7.779, 2.079, 5.89], [0.487, 0.898, 7.718], [6.904, 8.974, 9.727], [9.519, 5.169, 12.84], [7.997, 10.326, 7.598], [5.934, 3.531, 6.872], [3.774, 6.914, 6.302], [8.074, 2.642, 9.777], [1.886, 2.194, 11.326], [2.172, 8.739, 11.554], [7.532, 3.424, 6.814], [4.493, 5.39, 12.254], [3.947, 5.738, 9.053], [5.308, 9.598, 5.942], [4.627, 8.132, 5.59], [0.841, 7.464, 6.693], [4.285, 0.281, 5.524], [6.6, 2.25, 10.251], [6.904, 9.821, 12.261], [0.002, 10.15, 11.694], [9.749, 1.085, 11.711], [4.343, 5.45, 5.838], [10.373, 6.707, 9.35], [5.668, 6.167, 11.365], [7.389, 3.579, 13.075], [1.757, 5.599, 12.684], [2.797, 3.452, 11.746], [2.864, 5.701, 10.253], [8.788, 0.961, 12.993], [1.712, 0.873, 5.459], [0.247, 5.996, 12.202], [6.492, 1.046, 14.202], [3.733, 3.182, 22.662], [6.651, 8.423, 19.286], [5.063, 1.386, 20.721], [8.934, 8.428, 24.617], [1.286, 8.258, 18.622], [10.23, 3.177, 24.245], [2.319, 8.429, 23.144], [4.982, 3.177, 24.247], [6.454, 10.177, 22.855], [8.66, 9.818, 16.858], [2.619, 3.628, 18.871], [8.983, 6.676, 22.659], [9.243, 10.382, 20.584], [8.933, 1.43, 24.617], [10.23, 6.676, 24.245], [10.232, 10.176, 24.246], [7.567, 1.427, 23.141], [1.313, 5.188, 19.409], [2.675, 8.441, 21.062], [3.842, 3.152, 20.512], [6.91, 8.672, 17.195], [8.982, 10.176, 22.66], [3.684, 8.43, 24.62], [6.427, 4.914, 19.075], [10.261, 1.642, 20.416], [3.684, 4.934, 24.621], [2.318, 4.93, 23.145], [4.034, 6.769, 20.561], [9.26, 1.088, 16.334], [0.874, 4.928, 24.667], [3.684, 1.43, 24.619], [8.934, 4.929, 24.618], [1.205, 6.679, 22.856], [10.248, 3.97, 18.628], [8.984, 3.178, 22.659], [6.127, 8.426, 24.665], [2.58, 4.959, 21.063], [6.456, 3.177, 22.856], [10.354, 4.864, 20.919], [4.982, 10.176, 24.246], [6.502, 1.451, 19.285], [8.078, 8.409, 20.866], [6.126, 1.427, 24.668], [8.087, 6.412, 18.837], [1.205, 3.178, 22.858], [1.205, 10.179, 22.857], [7.568, 4.927, 23.142], [7.787, 1.442, 20.971], [2.317, 1.429, 23.145], [9.103, 6.504, 20.623], [2.792, 9.722, 18.674], [7.567, 8.428, 23.142], [3.855, 10.079, 20.472], [0.318, 9.701, 19.7], [5.046, 4.866, 20.574], [3.733, 10.179, 22.661], [4.981, 6.677, 24.245], [6.454, 6.677, 22.854], [3.734, 6.68, 22.661], [7.754, 4.911, 20.981], [5.873, 4.855, 17.138], [0.876, 8.428, 24.669], [0.322, 7.117, 19.965], [2.566, 1.386, 20.836], [9.15, 3.302, 20.409], [6.449, 1.204, 17.141], [0.867, 6.288, 17.607], [0.876, 1.427, 24.669], [2.768, 6.728, 19.038], [6.126, 4.926, 24.667], [10.386, 8.915, 17.144], [7.689, 3.186, 18.965], [5.43, 10.102, 18.947], [7.163, 5.822, 11.822], [1.059, 0.003, 14.782], [5.692, 2.346, 12.298], [5.141, 2.984, 18.853], [4.112, 3.601, 17.001], [6.552, 6.689, 14.969], [5.536, 6.806, 19.056], [8.103, 10.278, 18.901], [5.224, 8.51, 20.818], [8.127, 9.502, 14.755], [7.668, 2.528, 15.838], [9.499, 5.425, 17.111], [5.145, 10.017, 16.703], [1.311, 1.282, 18.835]]}, "structure_after_r2SCAN": {"cell_angstrom": [10.5, 10.5, 30.0], "elements": "O Si O Si O O O O O O Si O Si O O O O Si O Si O O O Si O O Si O O O O Si Si Si O O Si O Si O O O O O O O Si Si Si O Si O Si Si O Si O O O O Si O Si Si O O O O O O Si O O Hf O O Hf Hf Hf Hf O Hf O O Hf O Hf Hf Hf Hf O Hf O O O Hf O O Hf Hf O O O O O O O O O O O Hf Hf O O O O O Hf O Hf Hf O Hf Hf O O O Hf O O O O O O O Hf O O O O O O O O O Cs Pb O Pb Cs O O O O Pb Pb Pb Pb", "tags": "011100111010010010100100011001100000111000110001110100000111101111111011211212222112122221111221122112222122121211212221211211122221121111121211111111111111111", "positions_angstrom": [[3.092, 1.121, 7.697], [0.457, 8.669, 11.417], [5.389, 5.844, 9.805], [5.961, 9.151, 11.028], [2.183, 6.984, 5.906], [3.866, 6.94, 7.946], [1.664, 2.197, 9.715], [10.278, 8.202, 10.018], [2.692, 0.853, 11.756], [9.058, 6.115, 8.615], [2.929, 9.981, 10.887], [5.565, 9.463, 7.538], [1.804, 0.98, 8.662], [0.22, 5.741, 10.591], [3.583, 2.873, 5.883], [0.832, 9.074, 6.544], [9.122, 1.428, 10.234], [8.568, 6.41, 7.105], [2.123, 10.136, 9.494], [7.041, 9.083, 8.1], [3.903, 4.361, 8.18], [0.011, 7.564, 12.524], [1.005, 6.893, 8.217], [4.42, 4.039, 6.666], [9.868, 6.897, 6.215], [5.472, 7.74, 11.665], [7.437, 0.112, 13.51], [9.535, 0.22, 5.536], [8.294, 2.97, 8.165], [0.417, 2.148, 12.061], [4.522, 9.856, 10.717], [8.001, 0.454, 6.069], [0.483, 0.132, 6.271], [3.167, 1.306, 6.092], [6.786, 10.088, 5.331], [8.024, 4.979, 6.482], [2.936, 5.07, 11.734], [8.55, 3.914, 10.655], [8.133, 4.543, 12.086], [7.524, 7.674, 7.346], [7.779, 2.079, 5.89], [0.487, 0.898, 7.718], [6.878, 8.939, 9.702], [9.502, 5.12, 12.815], [7.997, 10.326, 7.598], [5.934, 3.531, 6.872], [3.774, 6.914, 6.302], [8.062, 2.619, 9.766], [1.857, 2.19, 11.32], [2.11, 8.732, 11.546], [7.532, 3.424, 6.814], [4.465, 5.404, 12.24], [3.947, 5.738, 9.053], [5.308, 9.598, 5.942], [4.627, 8.132, 5.59], [0.841, 7.464, 6.693], [4.285, 0.281, 5.524], [6.589, 2.192, 10.186], [6.82, 9.914, 12.132], [-0.071, 10.136, 11.727], [9.703, 1.086, 11.689], [4.343, 5.45, 5.838], [10.369, 6.71, 9.355], [5.657, 6.175, 11.364], [7.296, 3.586, 13.029], [1.738, 5.613, 12.68], [2.748, 3.462, 11.741], [2.848, 5.699, 10.235], [8.68, 1.039, 12.918], [1.712, 0.873, 5.459], [0.215, 5.981, 12.202], [6.294, 1.112, 14.037], [3.065, 3.518, 22.334], [6.02, 8.774, 18.993], [4.414, 1.712, 20.418], [8.266, 8.764, 24.289], [0.772, 8.581, 18.45], [9.562, 3.513, 23.917], [1.651, 8.766, 22.816], [4.314, 3.514, 23.918], [5.786, 10.514, 22.526], [8.2, 9.993, 16.655], [2.014, 3.92, 18.536], [8.315, 7.012, 22.331], [8.613, 10.72, 20.278], [8.265, 1.766, 24.288], [9.562, 7.013, 23.916], [9.564, 10.512, 23.918], [6.899, 1.763, 22.813], [0.693, 5.484, 19.06], [2.0, 8.783, 20.67], [3.186, 3.512, 20.216], [6.316, 9.049, 16.887], [8.314, 10.512, 22.331], [3.016, 8.766, 24.292], [5.802, 5.242, 18.797], [9.619, 1.979, 20.104], [3.016, 5.27, 24.293], [1.65, 5.266, 22.817], [3.43, 7.093, 20.253], [8.692, 1.29, 16.192], [0.207, 5.264, 24.339], [3.016, 1.767, 24.291], [8.266, 5.265, 24.289], [0.537, 7.015, 22.528], [9.641, 4.262, 18.274], [8.316, 3.514, 22.33], [5.459, 8.763, 24.337], [1.936, 5.279, 20.732], [5.788, 3.513, 22.528], [9.708, 5.175, 20.573], [4.314, 10.513, 23.918], [5.85, 1.791, 19.002], [7.44, 8.739, 20.541], [5.458, 1.763, 24.339], [7.507, 6.744, 18.494], [0.537, 3.514, 22.529], [0.537, 10.516, 22.529], [6.9, 5.263, 22.813], [7.143, 1.788, 20.648], [1.649, 1.765, 22.817], [8.484, 6.832, 20.301], [2.209, 10.106, 18.334], [6.899, 8.764, 22.814], [3.218, 10.433, 20.151], [-0.302, 10.031, 19.445], [4.419, 5.23, 20.303], [3.065, 10.515, 22.333], [4.313, 7.013, 23.917], [5.786, 7.013, 22.526], [3.066, 7.016, 22.333], [7.11, 5.24, 20.627], [5.257, 5.121, 16.826], [0.208, 8.764, 24.341], [-0.279, 7.403, 19.683], [1.916, 1.731, 20.513], [8.511, 3.628, 20.074], [5.603, 1.728, 16.846], [0.291, 6.601, 17.319], [0.208, 1.763, 24.341], [2.207, 7.025, 18.714], [5.458, 5.262, 24.339], [9.936, 9.169, 16.932], [7.086, 3.493, 18.59], [4.812, 10.447, 18.632], [7.158, 5.841, 11.792], [0.757, 0.279, 14.877], [5.598, 2.387, 12.202], [4.559, 3.392, 18.652], [3.637, 3.718, 16.684], [5.843, 7.038, 14.864], [4.948, 7.132, 18.74], [7.47, 10.611, 18.59], [4.586, 8.854, 20.497], [7.94, 9.553, 14.593], [7.231, 2.867, 15.788], [8.915, 5.794, 16.789], [4.55, 10.377, 16.392], [0.671, 1.652, 18.525]]}, "run_times": ["melt and quench of 2 cells with the learned potential PET-MAD, 64 runs (159 atoms): 3,173 to 6,071 s each on 4 vCPUs (AMD EPYC).", "r²SCAN relaxation, 127 runs (159 atoms): 117 to 1,198 s each on 16 vCPUs (AMD EPYC, Intel Xeon).", "HSE06 single point, 4 runs (159 atoms): 474 to 796 s each on 16 vCPUs (AMD EPYC, Intel Xeon)."]}